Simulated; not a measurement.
{"formula": "La3Co7Zn2", "space_group": "R-3m", "property": "magnetic moments under pressure", "method": {"name": "r²SCAN, from cells of slightly less and more volume with the shape and atoms relaxed, at 0 K", "program": "dft", "known_error": "In our tests of r²SCAN on three strongly magnetic metals, the net moment's fall with pressure was within 12% of the measured one in two of them, but three times too small in YFe₂, and in 29 crystals whose d ln m/d ln V was 1 or more, another meta-GGA found no magnetic order in half, and typically differed by a factor of two in the rest."}, "notes": ["The remaining notes are on the crystal's structure and ground state.", "r²SCAN puts the magnetic metals Cr, Fe and Co too low in energy beside many of their compounds, so one that has been made can seem unstable, most of all where that element is among its competing phases.", "r²SCAN can give a metal moments that are too large, or that the real one lacks, and can choose the wrong order."], "caution": "The crystal's structure or ground state is in some doubt; see the notes after the results.", "values": {"log_moment_slope_with_log_volume": 1.05, "hydrostatic_bulk_modulus_GPa": 88.3}, "structure": {"cell": {"a": 5.073, "c": 26.55}, "sites": [["La", "3a", 0, 0, 0], ["La", "6c", 0, 0, 0.1395], ["Co", "3b", 0, 0, 0.5], ["Co", "18h", 0.1643, 0.8357, 0.4129], ["Zn", "6c", 0, 0, 0.3321]], "relaxed_in": "r²SCAN", "starting_structure": "a calculated one from the Alexandria database"}, "ground_state": {"method": "r²SCAN", "program": "dft", "energy_above_hull_meV_per_atom": 108, "magnetic_order": "antiferromagnetic"}, "notes_on_the_results": {"notes": ["With 2% less and more volume (steps of 0.02 in ln V), and the shape and atoms relaxed, in the same magnetic order, the pressure changes by +1.84 and −1.69 GPa, which is a bulk modulus of 88.3 GPa. Each 1% of volume changes a by 0.30% and c by 0.40%.", "The integral of the spin density's size, which is 1.19 μB per atom, changes by −2.17% when squeezed and by +2.04% when stretched, so d ln m/d ln V is 1.05.", "The remaining notes are on the crystal's structure and ground state.", "In its magnetic order, a distortion shifts atoms by up to 0.04 Å, which is averaged out in the structure that is given."]}, "run_times": {"this_property": ["r²SCAN relaxation in a fixed cell, 5 runs (24 atoms, 256 k-points, spin-polarised): from 96 s (1 step) to 3.2 min (3 steps) on 16 vCPUs (Intel Xeon), summing to 13 min."]}}